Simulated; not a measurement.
{"formula": "BaMgHgF6", "space_group": "Imma", "property": "spin–orbit splittings at the band edges", "method": {"name": "r²SCAN with spin–orbit coupling", "program": "dft", "known_error": "In our tests on 11 semiconductors with no atom heavier than tellurium, r²SCAN's split-off energies were typically 5% under the measured ones (in Carrier and Wei, arXiv:cond-mat/0403409), while its gaps are usually too narrow, and its spin splittings have had only one test against measurement (Sakano et al., arXiv:1205.3005)."}, "notes": ["The bands, and so the gap, were made self-consistent with spin–orbit coupling, with no atom moved.", "The crystal has an inversion, which with time reversal keeps every level twofold, so no band's spins are split.", "Coordinates of k are in the reciprocal axes of the conventional cell.", "The remaining notes are on the crystal's structure and ground state.", "The gap of a halide in r²SCAN is typically 25 to 35% too narrow, by our tests.", "With spin–orbit coupling a gap in r²SCAN is usually too narrow, so it needn't be nearer the real one than the gap without."], "values": {"r²SCAN_gap_without_the_coupling_eV": 3.2, "r²SCAN_gap_with_the_coupling_eV": 3.09, "valence_top_at": "near k = (0.5, 0, 0)", "conduction_bottom_at": "Γ", "valence_spin_splitting_meV": 0, "valence_spin_splitting_coefficient_α_eV_Å": 0, "conduction_spin_splitting_meV": 0, "conduction_spin_splitting_coefficient_α_eV_Å": 0}, "structure": {"cell": {"a": 7.155, "b": 7.239, "c": 10.155}, "sites": [["Ba", "4e", 0, 0.25, 0.5813], ["Mg", "4c", 0.25, 0.25, 0.25], ["Hg", "4a", 0, 0, 0], ["F", "4e", 0, 0.25, 0.1712], ["F", "4e", 0, 0.25, 0.8651], ["F", "16j", 0.1985, 0.0595, 0.3825]], "relaxed_in": "r²SCAN", "starting_structure": "a calculated one from the Alexandria database"}, "ground_state": {"method": "r²SCAN", "program": "dft", "energy_above_hull_meV_per_atom": 38, "magnetic_order": "none"}, "notes_on_the_results": {"notes": ["Without the coupling, neither edge is a threefold level that lies clear of the other bands, so no split-off energy is given."]}, "run_times": {"this_property": ["r²SCAN+SOC single point with band energies (18 atoms, 48 k-points, with a search for the band edges over many further k-points): 26 s on 16 vCPUs (Intel Xeon)."]}}